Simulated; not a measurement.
{"formula": "Ca2HfZrO6", "space_group": "P2_1/c", "property": "point defect", "of": {"defect": "interstitial H"}, "method": {"name": "HSE06 supercell at one k-point, with the atoms held where r²SCAN left them after a search in PBEsol, and corrected for its size", "program": "VASP 6.6.1, with our DFT code for the band gap and the permittivities, and pydefect 0.10.1 for the correction", "known_error": "Hydrogen's levels were 0.09 eV from measured ones on average in eight semiconductors, though in wide gaps it came out deep where a shallow state is also seen."}, "notes": ["Charges from +1 to −3 were calculated, in a supercell of 80 atoms whose images lie 11.1 Å apart. There, at one mean-value k-point, away from Γ, VASP relaxed 16 defect structures with PBEsol, and then, with r²SCAN, the best at each charge that the defect held. A relaxation stops, often at its first step in the second functional, once it is predicted to gain under 4 meV more in the first or 8 meV in the second, and that gain is counted. One that runs out of steps may have up to 50 meV left. The size correction (after Kumagai and Oba) uses a static permittivity of 27 to 45 by axis.", "The study in r²SCAN has these doubts. A charge more negative than −1 would be unusual for this defect, and isn't counted. Its last electrons may be trapped on the host's atoms beside it. Whether a charge more negative than −1 is stable isn't known, since that turns on an energy that this method can't give. The hybrid ran only on its structures, so a level beside a charge of −2 isn't settled here either.", "Only its likeliest places were calculated, so a lower one may have been missed. Only the nearest neighbours are listed, so longer bonds may be left out.", "The remaining notes are on the crystal's structure and ground state.", "The gap in r²SCAN is typically 20 to 30% too narrow, by our tests."], "caution": "Some of these results are doubtful; see the notes after them.", "values": {"host_band_gap_eV": 5.86, "stable_charges": [1, -1], "further_charges_may_be_stable": true, "transition_levels": [{"charges": "+1/-1", "above_valence_band_eV": 4.41, "below_conduction_band_eV": 1.44}]}, "structure": {"cell": {"a": 5.567, "b": 5.753, "c": 9.737, "beta": 124.85}, "sites": [["Ca", "4e", 0.2367, 0.051, 0.7501], ["Hf", "2a", 0, 0, 0], ["Zr", "2d", 0.5, 0, 0.5], ["O", "4e", 0.1407, 0.2016, 0.4436], ["O", "4e", 0.2449, 0.6998, 0.444], ["O", "4e", 0.3549, 0.0401, 0.2489]], "relaxed_in": "r²SCAN", "starting_structure": "a calculated one from the Alexandria database"}, "ground_state": {"method": "r²SCAN", "program": "our DFT code", "energy_above_hull_meV_per_atom": 0, "magnetic_order": "none"}, "notes_on_the_results": {"notes": ["VASP then ran HSE06 on five of the defect's structures and on the perfect cell, with the atoms held. Those are the states that were stable in r²SCAN or might become so, and the hybrid hasn't tested any other charge. The valence-band top is the perfect cell's highest level, moved by r²SCAN's step from its k-point to the true top, and the gap of 5.9 eV is HSE06's by our DFT code. These values leave out spin–orbit coupling, which narrows the ground state's gap by 0.03 eV.", "As the Fermi level rises through the gap, the defect's charge goes from +1 to −1. (+1/−1) lies 4.41 eV above the valence-band top and 1.44 eV below the conduction-band bottom. It takes more than one electron at once (negative U), and there the charge 0 lies 1.43 eV higher by a hydrogen-like estimate.", "Counting from the valence-band top, the study from r²SCAN's energies, in the same gap, has (+1/−1) at 4.31 eV; (−1/−2) at 5.71 eV. Not all of that study's levels are settled.", "At a charge of +1, it has 1 O at 1.01 Å. At a charge of −1, it has 1 Zr at 2.05 Å, 1 Hf at 2.11 Å, 3 O at 2.14 to 2.22 Å and 2 Ca at 2.27 to 2.39 Å.", "HSE06 often makes so wide a gap too narrow, by a few tenths of an eV or, in the widest, by over 2 eV, so levels may lie further from one edge or both than is given, and one just inside the true gap may be missed."]}, "run_times": {"this_property": ["Our DFT code, r²SCAN single point (20 atoms, 36 k-points): 16 s on 4 vCPUs (Intel Xeon).", "Our DFT code, HSE06 single point with band energies (20 atoms, 24 k-points, bands at 3 k-points): 71 s on 16 vCPUs (AMD EPYC).", "Our DFT code, r²SCAN single point with band energies (20 atoms, 72 k-points, bands at 4 k-points): 28 s on 4 vCPUs (Intel Xeon).", "Our DFT code, r²SCAN DFPT Γ-point phonons, permittivity and Born charges with their ground state (20 atoms, 36 k-points, further k-points of its own for the field's response): 61 s on 16 vCPUs (AMD EPYC).", "pydefect, finite-size charge corrections, 27 runs: 2 to 3 s each on 4 vCPUs (AMD EPYC), summing to 57 s.", "Its runs, timed or not, include those on the perfect crystal, and the semilocal search for the defect's structures."]}}